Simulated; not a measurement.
{"formula": "Sr3Ni2Zn2As4", "space_group": "P-3m1", "property": "orbital make-up of the electronic states", "method": {"name": "r²SCAN, with Löwdin's projections of the states", "program": "our DFT code", "known_error": "In our tests on 61 crystals, our DFT code and VASP agreed within 0.05 eV on a centre and 1 point on a share nine times in ten, but another choice of orbitals often changes a share by 10 to 60% of itself, and typically moves a centre by 0.1 eV, or by 0.3 for an early metal's d and 0.7 for a metal's p."}, "notes": ["Our DFT code projects the states on free atoms' orbitals, made orthogonal by Löwdin's method, and our own script averages over energy, so counts and shares are approximate.", "A shell's centre is the mean energy of the middle 80% of its filled states, over all its element's atoms, and its marks are the means around their 10% and 90% points. Its count includes its share of the bonds, so a formally empty shell has one too.", "In our tests against measurement (in arXiv:1505.05245 and arXiv:2007.11150), r²SCAN put the d states of Zn and Cd 1.6 to 3.2 eV too high.", "Energies are from the Fermi level, and states are counted down to −12 eV, or −17 for Zn 3d, As 4s and As 4p. A shell may have gaps between its marks, so its centre is a mean and needn't be a level. Weight in a distant band can pull a mark far out, and the centre too.", "Densities of states are of both spins, and are converged to about 5%, except beside narrow peaks and in dips. Those at the Fermi level are averaged over about 0.1 eV, so beside a steep edge they take in its tail.", "The rest of the states lies in shells that aren't named, such as most elements' outer s, or in no orbital, as between the atoms. Most metals' empty p shells aren't projected on, so their neighbours' counts and shares take in part of that weight.", "The empty d shell of Sr is projected on for the shares, and not for the counts.", "The d shell of Sr is wide enough to take in part of the neighbours' states, so its weight at the Fermi level can be too high."], "caution": "The crystal's structure or ground state is in some doubt; see the notes after the results.", "structure": {"cell": {"a": 4.126, "c": 16.288}, "sites": [["Sr", "1a", 0, 0, 0], ["Sr", "2c", 0, 0, 0.2737], ["Ni", "2d", "1/3", "2/3", 0.1369], ["Zn", "2d", "1/3", "2/3", 0.5571], ["As", "2d", "1/3", "2/3", 0.3973], ["As", "2d", "1/3", "2/3", 0.8626]], "relaxed_in": "r²SCAN", "starting_structure": "a calculated one from the Alexandria database"}, "values": {"filled_shells": {"Ni 3d": {"electrons_per_atom": 9.0, "centre_eV": -1.3, "lower_mark_eV": -2.9, "upper_mark_eV": -0.4}, "Zn 3d": {"electrons_per_atom": 10.0, "centre_eV": -7.2, "lower_mark_eV": -7.4, "upper_mark_eV": -6.9}, "As 4s": {"electrons_per_atom": 1.7, "centre_eV": -10.9, "lower_mark_eV": -11.4, "upper_mark_eV": -7.6}, "As 4p": {"electrons_per_atom": 4.6, "centre_eV": -2.7, "lower_mark_eV": -4.8, "upper_mark_eV": -0.7}}, "states_at_the_fermi_level_per_eV_per_atom": 0.43, "mean_states_per_eV_per_atom_in_ranges_from_the_fermi_level": {"−1.5 to 0 eV": 1.16, "−0.3 to 0 eV": 0.59, "0 to 0.3 eV": 0.28, "0 to 1.5 eV": 0.18}, "shares_at_the_fermi_level_percent": {"Ni 3d": 57, "As 4p": 27, "Sr 4d": 11, "As 4s": 1, "the rest": 5}, "states_at_the_fermi_level_per_eV_per_atom_of_its_element": {"Sr 4d": 0.17, "Ni 3d": 1.34, "Zn 3d": 0.003, "As 4s": 0.009, "As 4p": 0.31}}, "ground_state": {"method": "r²SCAN", "program": "our DFT code", "energy_above_hull_meV_per_atom": 57, "magnetic_order": "ferromagnetic", "kind_of_order_is_decided_in_this_method": false}, "notes_on_the_results": {"notes": ["Within 1.5 eV of the Fermi level the density of states, per eV and atom and averaged over about 0.1 eV, is highest (2.27) at −1.10 eV. It stays above half of that from −1.63 to −0.93 eV, which reaches beyond those 1.5 eV. Within 1.5 eV of the Fermi level it is lowest (0.095) at +0.85 eV.", "The remaining notes are on the crystal's structure and ground state.", "The magnetic order is undecided, since the lowest states are too close to rank with confidence. DFT often gives a metal weak moments that the real one lacks, so this one's may not be real."]}, "run_times": {"this_property": ["Our DFT code, r²SCAN single point with density of states, 4 runs (11 atoms, 1,296-point k-mesh for the density of states, spin-polarised): from 41 s (300 k-points) to 86 s (900 k-points) on 16 vCPUs (AMD EPYC), summing to 4.4 min.", "Of these, the runs added for the analysis of the shells (methods run: r²SCAN) used 37 vCPU-minutes.", "Of these, the runs added for the analysis of the Fermi level (methods run: r²SCAN) used 34 vCPU-minutes.", "A calculation may also rest on runs that weren't added for it."]}}